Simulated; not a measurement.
{"series": "Core levels after a step on hydroxylated monoclinic HfO₂(-111), with 2.3 terminal OH and 2.3 bridging OH per nm²: GaL₃ binds at O–H and loses L as HL", "what_changes": "the ligand L", "about": "These values are gathered from the members' own records, and the series may have further members that aren't given here. A pair of members is compared in the methods that have both. The methods disagree on it if two put it in opposite orders, each by more than any stated margin, and it's otherwise too close to tell if one is within that margin. Signs are counted likewise. A percentage is null where the mean size is within the margin. Agreement between methods doesn't show that they're right.", "quantities": [{"quantity": "Ga 2p3/2 binding energy from the clean face's vacuum level, in eV", "methods_and_checks": ["Plane-wave PAW DFT in VASP 6.6.1, as the difference of total energies with and without a core hole, corrected on a surface for the hole's periodic images. Each functional takes the same structure, which r²SCAN+rVV10 in our DFT code relaxed, mostly from a learned potential's proposal. Each element's binding energies are tied to one measured line, so the functionals' agreement on their size shows little, and it's their changes between members that test them. The runs have a frozen core, and on our test molecules r²SCAN's 2p shifts of Al, Si, P and S were on average 6 to 7% larger than all-electron PySCF's, by up to 0.6 eV, and some metals' were off by as large a share or more. A small shift whose initial- and final-state parts nearly cancel can be off by a larger one. A member with unlike atoms of an element gives the sort that its note names. Unless the quantity names an element, that atom can be of another element from one member to the next, as the one that binds comes first. Outside metals each face has its own zero, its vacuum level, so a change of binding energy between faces includes that of their potentials, and spectra wouldn't show it as it stands. Members can differ in their site and coverage, and their own records have the known errors."], "members": [{"member": "Et", "note": "2p3/2 of Ga in C4H10Ga, bonded to 2 C, and to 2 O of the surface; its own record has a doubt; its sort is unchecked against measurements", "r²SCAN": 1121.77, "HSE06": 1121.81, "PBEsol": 1121.63}, {"member": "NMe₂ (monomer)", "note": "2p3/2 of Ga in C4H12GaN2, bonded to 2 N, and to 2 O of the surface; its own record has a doubt; its sort is unchecked against measurements", "r²SCAN": 1122.25, "HSE06": 1122.35, "PBEsol": 1122.09}], "agreement": {"margin": 0.1, "all methods": {"on_each_member's_sign": {"agree": 2, "disagree": 0}, "on_each_pair's_order": {"agree": 1, "disagree": 0}}, "HSE06 against r²SCAN": {"on_each_member's_sign": {"agree": 2, "disagree": 0}, "on_each_pair's_order": {"agree": 1, "disagree": 0}, "mean_difference": 0.07, "mean_absolute_difference_as_percent_of_the_mean_size": 0.0, "mean_absolute_difference_in_changes_between_members_as_percent_of_their_mean_size": 12.5}, "PBEsol against r²SCAN": {"on_each_member's_sign": {"agree": 2, "disagree": 0}, "on_each_pair's_order": {"agree": 1, "disagree": 0}, "mean_difference": -0.15, "mean_absolute_difference_as_percent_of_the_mean_size": 0.0, "mean_absolute_difference_in_changes_between_members_as_percent_of_their_mean_size": 4.2}}}, {"quantity": "C 1s binding energy from the clean face's vacuum level, in eV", "methods_and_checks": ["Plane-wave PAW DFT in VASP 6.6.1, as the difference of total energies with and without a core hole, corrected on a surface for the hole's periodic images. Each functional takes the same structure, which r²SCAN+rVV10 in our DFT code relaxed, mostly from a learned potential's proposal. Each element's binding energies are tied to one measured line, so the functionals' agreement on their size shows little, and it's their changes between members that test them. The runs have a frozen core, and on our test molecules r²SCAN's 2p shifts of Al, Si, P and S were on average 6 to 7% larger than all-electron PySCF's, by up to 0.6 eV, and some metals' were off by as large a share or more. A small shift whose initial- and final-state parts nearly cancel can be off by a larger one. A member with unlike atoms of an element gives the sort that its note names. Unless the quantity names an element, that atom can be of another element from one member to the next, as the one that binds comes first. Outside metals each face has its own zero, its vacuum level, so a change of binding energy between faces includes that of their potentials, and spectra wouldn't show it as it stands. Members can differ in their site and coverage, and their own records have the known errors."], "members": [{"member": "Et", "note": "1s of C in C4H10Ga, bonded to 2 H, C and Ga; its own record has a doubt; its sort is unchecked against measurements", "r²SCAN": 288.76, "HSE06": 288.8, "PBEsol": 288.85}, {"member": "NMe₂ (monomer)", "note": "1s of C in C4H12GaN2, bonded to 3 H and N; its own record has a doubt; its sort is unchecked against measurements", "r²SCAN": 290.5, "HSE06": 290.54, "PBEsol": 290.44}], "agreement": {"margin": 0.1, "all methods": {"on_each_member's_sign": {"agree": 2, "disagree": 0}, "on_each_pair's_order": {"agree": 1, "disagree": 0}}, "HSE06 against r²SCAN": {"on_each_member's_sign": {"agree": 2, "disagree": 0}, "on_each_pair's_order": {"agree": 1, "disagree": 0}, "mean_difference": 0.04, "mean_absolute_difference_as_percent_of_the_mean_size": 0.0, "mean_absolute_difference_in_changes_between_members_as_percent_of_their_mean_size": 0.0}, "PBEsol against r²SCAN": {"on_each_member's_sign": {"agree": 2, "disagree": 0}, "on_each_pair's_order": {"agree": 1, "disagree": 0}, "mean_difference": 0.015, "mean_absolute_difference_as_percent_of_the_mean_size": 0.0, "mean_absolute_difference_in_changes_between_members_as_percent_of_their_mean_size": 8.6}}}, {"quantity": "shift from the substrate's own line, of a surface atom that the species has changed, in eV", "methods_and_checks": ["Plane-wave PAW DFT in VASP 6.6.1, as the difference of total energies with and without a core hole, corrected on a surface for the hole's periodic images. Each functional takes the same structure, which r²SCAN+rVV10 in our DFT code relaxed, mostly from a learned potential's proposal. Each element's binding energies are tied to one measured line, so the functionals' agreement on their size shows little, and it's their changes between members that test them. The runs have a frozen core, and on our test molecules r²SCAN's 2p shifts of Al, Si, P and S were on average 6 to 7% larger than all-electron PySCF's, by up to 0.6 eV, and some metals' were off by as large a share or more. A small shift whose initial- and final-state parts nearly cancel can be off by a larger one. A member with unlike atoms of an element gives the sort that its note names. Unless the quantity names an element, that atom can be of another element from one member to the next, as the one that binds comes first. Outside metals each face has its own zero, its vacuum level, so a change of binding energy between faces includes that of their potentials, and spectra wouldn't show it as it stands. Members can differ in their site and coverage, and their own records have the known errors."], "members": [{"member": "Et", "note": "1s of surface O bonded to 2 Hf, and to Ga of the species; its own record has a doubt; its sort is unchecked against measurements", "r²SCAN": -0.2, "HSE06": -0.2, "PBEsol": -0.2}, {"member": "NMe₂ (monomer)", "note": "4f7/2 of surface Hf bonded to 6 O, and to N of the species; its own record has a doubt; its sort is unchecked against measurements", "r²SCAN": 0.09, "HSE06": 0.11, "PBEsol": 0.08}], "agreement": {"margin": 0.1, "all methods": {"on_each_member's_sign": {"agree": 1, "disagree": 0, "too_close_to_tell": 1}, "on_each_pair's_order": {"agree": 1, "disagree": 0}}, "HSE06 against r²SCAN": {"on_each_member's_sign": {"agree": 1, "disagree": 0, "too_close_to_tell": 1}, "on_each_pair's_order": {"agree": 1, "disagree": 0}, "mean_difference": 0.01, "mean_absolute_difference_as_percent_of_the_mean_size": 6.9, "mean_absolute_difference_in_changes_between_members_as_percent_of_their_mean_size": 6.9}, "PBEsol against r²SCAN": {"on_each_member's_sign": {"agree": 1, "disagree": 0, "too_close_to_tell": 1}, "on_each_pair's_order": {"agree": 1, "disagree": 0}, "mean_difference": -0.005, "mean_absolute_difference_as_percent_of_the_mean_size": 3.4, "mean_absolute_difference_in_changes_between_members_as_percent_of_their_mean_size": 3.4}}}]}